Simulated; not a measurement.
{"fragment": "Ru(chd)(CO)2", "formula": "RuC8H8O2", "abbreviations": {"chd": "1,3-cyclohexadiene, C6H8"}, "face": "CsCl-type RuSi(110)", "about": "Part of a network of reactions for the thermal atomic layer deposition of RuSi on itself. The slab was cut from the crystal at rev-vdW-DF2's lattice (a = 2.931 Å), and is 6.3 Å thick, with its lowest 50% of atoms held and Ru and Si outermost. In rev-vdW-DF2 it had the lowest surface energy of 8 endings of 5 low-index faces that aren't polar, each in its smallest cell, at chemical potentials midway between those of the film's equilibria with its two neighbouring solids. In rev-vdW-DF2's tests of this slab with Cl, CO and an adatom, a finer k-mesh than the energies' moved an energy of adsorption by up to 0.03 eV (1.5%), a wider cell (where the site was the same) by 0.02 eV (1.1%), and more held layers by 0.04 eV (2.2%), where the percentages are of those energies' mean size. The film is taken to be this form of the crystal, though it may grow in another, or be amorphous.", "method": "Plane-wave PAW DFT. rev-vdW-DF2 made the structures and vibrations, from starts that learned potentials proposed, and r²SCAN+rVV10, optB88-vdW and RPBE are single points on those structures. optB88-vdW is close kin to rev-vdW-DF2, so their agreement shows little, and RPBE has no dispersion, so it binds large fragments too weakly. A star marks what is adsorbed. Each fragment is alone in its cell on a clean face, where a film that grows is crowded and rough. Energies are electronic, with no zero-point energy unless they say so. The slab is Ru56Si56, with its lowest 56 atoms held, in a cell of 1.70 nm² by 25 Å, with a dipole correction. Its k-mesh is 2×2 shifted for structures and 3×3 for energies, which are extrapolated from a Gaussian smearing of 0.2 eV. Each energy had a search for lower electronic states. rev-vdW-DF2's also tested for a magnet, and the other methods have spin only where it found one. Free molecules and solids were relaxed in rev-vdW-DF2 too, in cells and meshes of their own, and each method has one cutoff for them and the slab. Atoms count as bonded within 1.22 times the sum of their covalent radii plus 0.1 Å, and hollows of different stacking aren't told apart. Wavenumbers are with the slab held still, so by the reduced mass the stretch of a bond to one of its atoms is too low, by up to about half where that atom is much the lighter.", "search": "The learned potential PET-MAD relaxed 112 starts, which were made by docking it at random sites. It then tried 96 changes to the lowest. Another learned potential relaxed 144 more starts. DFT relaxed 4 of the proposed structures.", "known_errors": ["Against 9 binding energies of H, O and small molecules on Ru, Rh and Ir, derived from measurements, the mean absolute error was 0.33 eV (29% of the mean size) in rev-vdW-DF2, 0.49 (43%) in r²SCAN+rVV10, 0.33 (29%) in optB88-vdW and 0.29 (25%) in RPBE. In rev-vdW-DF2, all of them were too strong. RPBE's error is mostly that of NH₃ and two alkanes, which it binds too weakly or not at all. In rev-vdW-DF2, 7 differences between them of over 0.2 eV (0.61 on average) were 25% off, and 100% had the right sign. So rev-vdW-DF2 missed our pass mark (0.2 eV and 25%, with differences under 50% off and 85% right in sign). Trends between faces are barely tested. No measured case had a halogen, a precursor or a large ligand, or was on Mo or a compound.", "In all 26 whole reactions that were checked against tabulated enthalpies (of metal halides, carbonyls and RuO₄), all four methods put the way from the gaseous precursor to the film too far uphill, by a mean 1.6 to 1.9 eV a molecule (47% to 57% of the mean size). Their spread doesn't show this error, and how it's shared among the steps is unknown.", "A random 75 early fragments were searched again, about three times as hard and from another seed. In rev-vdW-DF2 that found a state over 0.1 eV lower (3% of a mean formation energy) in 6 of them, by at most 0.8 eV. The larger ones among them had had about 50 to 65 starts on PET-MAD, where later ones have 112."], "first_starts_that_became_something_else_on_PET-MAD": {"Ru(chd)(CO)* + CO*": 2, "Ru(cyclo[C(O)CH(CH)CH2CH2CHCH])(CO)*": 1, "RuH(cyclo[CCHCH2CH2CHCH])(CO)2*": 1, "Ru([O][C]12[CH][CH][CH]1[CH2][CH2][CH]2)(CO)*": 1, "others": 1}, "formation_energy_eV": {"reaction": "Ru(solid) + 8 CH4(g) + 2 H2O(g) → Ru(chd)(CO)2* + 14 H2(g)", "rev-vdW-DF2": 8.0, "r²SCAN+rVV10": 9.11, "optB88-vdW": 7.81, "RPBE": 10.69, "range": "2.88 eV, 32% of their mean size (1.30 eV without RPBE)", "signs": "agree"}, "in_rev-vdW-DF2": {"bonded": "Ru to 2 Ru and 1 Si; C to 1 Ru (×2)", "bonds_to_the_slab_Å": {"Ru1–Si(s)": [2.4], "Ru1–Ru(s)": [2.81, 2.82], "C16–Ru(s)": [2.1], "C18–Ru(s)": [2.1]}, "own_bonds_Å": {"Ru1–C2": 2.2, "Ru1–C4": 2.2, "C2–C4": 1.42, "Ru1–C6": 2.26, "C4–C6": 1.42, "C6–C8": 1.51, "C8–C11": 1.53, "Ru1–C14": 2.26, "C2–C14": 1.42, "C11–C14": 1.51, "Ru1–C16": 2.03, "C16–O17": 1.18, "Ru1–C18": 2.02, "C18–O19": 1.18}, "bader_charge_e": -0.38, "bader_charges_e": {"Ru1": 0.41, "C2": -0.08, "C4": -0.08, "C6": -0.11, "C8": 0.04, "C11": 0.04, "C14": -0.11, "C16": 0.74, "O17": -1.11, "C18": 0.74, "O19": -1.11}, "work_function_eV": {"clean": 5.13, "with_it": 4.67}, "d_band_centre_of_the_bonded_atoms_when_clean_eV": -1.32, "largest_move_of_a_slab_atom_Å": 0.18, "wavenumbers_cm-1": "37 57 58 68 75 95 130 173 183 224 226 246 311 332 381 397 404 421 443 456 495 531 537 595 768 802 831 844 882 927 930 974 993 1000 1072 1110 1131 1154 1202 1242 1294 1324 1387 1391 1404 1435 1446 1771 1788 2820 2835 2900 2915 3041 3042 3097 3107", "poses_and_their_eV_above_it_on_the_structures_mesh": [["Ru to 2 Ru and 1 Si; C to 1 Ru (×2)", 0.0], ["Ru to 2 Ru and 1 Si; C to 1 Ru (×4)", 0.53]], "structure_Å": "Ru1 0.00 0.00 2.08; C2 -0.37 -0.76 4.12; H3 -1.29 -0.46 4.61; C4 0.79 0.07 4.14; H5 0.77 1.04 4.65; C6 1.86 -0.34 3.31; H7 2.67 0.37 3.14; C8 2.24 -1.81 3.24; H9 2.89 -2.04 4.10; H10 2.86 -1.98 2.34; C11 1.00 -2.71 3.23; H12 1.01 -3.39 4.10; H13 0.99 -3.36 2.33; C14 -0.28 -1.90 3.27; H15 -1.21 -2.45 3.07; C16 -2.01 0.24 2.09; O17 -2.88 0.32 2.89; C18 0.47 1.97 2.09; O19 0.72 2.81 2.89; Si(s) 0.61 -0.87 -0.07; Ru(s) 0.51 1.82 0.00; Ru(s) -1.89 0.13 0.00"}, "run_times": ["a search for a fragment's poses with the learned potential PET-MAD (131 atoms): 1,238 s on 16 vCPUs (AMD EPYC).", "relaxations with a learned potential, and not DFT (131 atoms): 39 s on one shared H100.", "rev-vdW-DF2 relaxation of a slab, 5 runs (112 to 131 atoms): 51 to 1,161 s each on 16 vCPUs (AMD EPYC).", "rev-vdW-DF2 single point on a slab, with a search for lower electronic states, 3 runs (112 to 131 atoms): 32 to 1,169 s each on 16 vCPUs (AMD EPYC, Intel Xeon).", "r²SCAN+rVV10 single point on a slab, with a search for lower electronic states, 2 runs (112 to 131 atoms): 232 to 296 s each on 16 vCPUs (AMD EPYC).", "optB88-vdW single point on a slab, with a search for lower electronic states, 2 runs (112 to 131 atoms): 64 to 74 s each on 16 vCPUs (AMD EPYC).", "RPBE single point on a slab, with a search for lower electronic states, 2 runs (112 to 131 atoms): 51 to 58 s each on 16 vCPUs (AMD EPYC).", "rev-vdW-DF2 force constants of an adsorbate by finite differences in the DFT code, 4 runs (131 atoms): 817 to 1,479 s each on 16 vCPUs (AMD EPYC)."]}